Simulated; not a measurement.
{"material": "amorphous SiO₂/largely crystalline HfO₂ with an oxide layer of 75% Ta and 25% Mg", "family": "dipole layers between amorphous silica and largely crystalline hafnia", "design": {"dopant": "Mg", "codopant": "Ta", "share": 75}, "added_cations_1e14_per_cm2": {"Mg": 1.81, "Ta": 5.44}, "method": "Learned potentials made this structure. NEP89 quenched the two films, and PET-MAD relaxed them, and then, with every mass set to 25 u, melted the middle of the stack at 5000 K, held it at 3200 K for 4.5 ps, cooled it to 1400 K in 9 ps and then to 100 K, and relaxed it. r²SCAN at 500 eV (PAW, Γ point, dipole correction) then relaxed it for up to 12 steps, towards 0.12 eV/Å. Atoms tagged 0 stayed where the potentials put them, and those tagged 2 moved as one body. The undoped stacks' and crystalline oxides' values were calculated beforehand in the DFT code, with the same PAW files. A threshold shift is the vacuum step of a blank, which is the same stack with a layer of HfO₂, less this stack's.", "check_against_measurements": "This method missed its check: for six elements, differences between mean shifts were 0.32 V off, where 0.25 was allowed and predicting no change gives 0.44. That supports a large change's direction, and not its size. The other quantities are unchecked.", "limits": "There is no silicon channel, gate metal or fixed charge, and the layer was put at the interface by hand. The potentials have no explicit long-range electrostatics. PET-MAD's energies favour large dipoles more than r²SCAN's do, so it probably exaggerates differences between layers. The slab's free faces can set its gap. The melt's height is fixed by an assumed volume for each oxide, which the added thickness mostly repeats.", "note": "This is one small glass. Its step scatters from glass to glass by 0.6 to 1.2 V, depending on the layer, so only the mean of many is a prediction. A state's shares are as the DFT code divides it among the atoms, and another division would give other shares.", "zero_of_the_shifts": "The blank only adds HfO₂ to HfO₂, which should shift nothing, yet its vacuum step lies 0.26 ± 0.05 V from that of the stack with no layer, for an unknown cause. So the zero of these shifts is unsure by about that much, and those from the blank were mostly more negative than the measured ones. This layer's mean shift is negative from the blank and positive from the stack with no layer, so the calculation doesn't show which way it moves a threshold.", "threshold_shift_of_all_cells_V": {"mean": -0.148, "standard_error": 0.067, "cells": 127, "mean_from_the_stack_with_no_layer": 0.116}, "r2SCAN": {"vacuum_step_hafnia_less_silica_eV": -1.444, "slab_gap_eV": 3.913, "highest_filled_state_shares": {"Si": 0.04, "O": 0.94, "Hf": 0.0, "Ta": 0.0, "Mg": 0.01}, "lowest_empty_state_shares": {"Si": 0.01, "O": 0.39, "Hf": 0.28, "Ta": 0.33, "Mg": 0.0}, "threshold_shift_V": -0.422, "largest_force_left_eV_per_angstrom": 0.084, "dopants": {"Mg": {"effective_coordination_number": 3.67, "oxygen_bond_angstrom": 2.003, "share_of_its_oxygens_on_Si": 0.71, "share_of_its_oxygens_on_Hf": 0.43}, "Ta": {"effective_coordination_number": 4.95, "oxygen_bond_angstrom": 1.929, "share_of_its_oxygens_on_Si": 0.24, "share_of_its_oxygens_on_Hf": 0.6}}, "Si_O_Si_bridges": 43, "oxygens_on_one_Si": 10, "O_O_bonds": 0}, "structure_from_the_learned_potentials": {"cell_angstrom": [10.5, 10.5, 29.0], "elements": "Si O O O O Si O Si O O O O O O O O Si O O O O Si Si O Si Si Si Si O O O O O O O O O Si O O O Si Si O O O Si O Si Si Si Si O O Si O O O O O O O Si Si O O Si Si O Si O O O O O O O Hf O O O O O O Hf Hf Hf Hf Hf Hf Hf O O Hf Hf Hf Hf Hf Hf Hf Hf Hf Hf O O O O O Hf O O O Hf O O Hf O O O O O O O O O O O O O Hf O O Hf O O O O O Hf O O O O O O O Ta O O O Ta O Mg O O O O Ta Ta O Ta Mg O O O O O Ta O", "tags": "0000011001100101111111111000100010000001101111100111010010010100111111102211121211121211122221211111122122122111212211122212221222112222111221121111111111111111111111111", "positions_angstrom": [[9.438, 1.567, 7.199], [3.667, 6.087, 7.359], [10.252, 8.343, 5.579], [7.912, 2.169, 7.352], [0.241, 3.894, 8.48], [9.487, 8.402, 12.255], [7.489, 3.827, 15.608], [0.986, 3.529, 7.107], [6.335, 0.138, 7.114], [8.253, 4.313, 12.645], [5.683, 0.426, 11.28], [3.45, 8.221, 8.882], [4.907, 9.695, 5.222], [1.477, 2.309, 10.477], [9.073, 8.654, 8.078], [2.613, 2.477, 13.051], [1.584, 5.686, 11.686], [6.385, 3.06, 11.226], [2.12, 7.077, 11.237], [8.686, 9.845, 12.464], [3.359, 9.809, 12.134], [6.162, 7.16, 10.554], [1.007, 5.168, 14.829], [8.642, 7.112, 12.799], [9.929, 4.843, 9.528], [6.342, 1.71, 7.469], [2.511, 9.424, 8.292], [1.383, 8.343, 5.782], [0.412, 8.556, 12.975], [2.467, 2.821, 7.23], [5.47, 8.047, 7.162], [5.261, 2.635, 6.653], [10.167, 4.241, 14.937], [9.355, 0.16, 6.419], [1.267, 4.969, 6.433], [10.402, 2.577, 6.343], [9.43, 6.233, 8.819], [3.481, 10.419, 5.634], [10.253, 1.352, 8.593], [1.782, 10.272, 9.462], [5.308, 6.488, 9.356], [2.72, 5.62, 6.112], [7.6, 5.855, 12.812], [8.574, 4.065, 9.994], [5.909, 1.798, 9.016], [5.401, 8.297, 11.365], [2.676, 2.881, 11.456], [7.583, 8.795, 5.834], [6.082, 9.27, 6.298], [5.501, 1.865, 10.571], [4.926, 9.69, 12.065], [8.972, 7.691, 9.353], [2.229, 6.995, 5.348], [8.624, 1.884, 11.384], [9.071, 9.065, 6.49], [2.196, 9.582, 5.064], [0.135, 0.323, 11.207], [1.453, 8.596, 7.388], [3.56, 4.339, 5.446], [7.453, 7.806, 9.843], [3.37, 10.364, 7.274], [9.835, 8.196, 10.647], [4.518, 7.212, 8.171], [3.714, 2.834, 6.133], [1.092, 6.504, 15.79], [0.24, 5.192, 10.869], [9.439, 0.789, 12.238], [7.957, 3.354, 11.304], [6.726, 5.885, 14.159], [0.745, 1.017, 9.859], [3.977, 2.317, 10.722], [3.457, 1.497, 5.203], [0.268, 9.752, 21.91], [3.772, 1.978, 22.118], [0.206, 3.264, 18.356], [3.371, 0.28, 17.816], [7.324, 1.715, 14.118], [7.271, 0.506, 23.499], [5.563, 3.326, 20.336], [7.267, 9.752, 21.912], [2.254, 4.258, 15.287], [5.468, 8.599, 20.291], [0.228, 6.289, 18.551], [5.519, 6.913, 23.93], [7.216, 4.476, 19.781], [3.77, 0.504, 23.497], [9.054, 1.906, 18.606], [7.303, 9.858, 19.738], [1.959, 7.237, 17.62], [2.019, 8.343, 22.394], [9.02, 3.096, 22.414], [9.018, 4.47, 23.883], [2.021, 1.656, 23.934], [9.667, 9.9, 16.72], [5.52, 8.343, 22.394], [0.444, 9.912, 19.812], [1.915, 2.054, 18.447], [5.478, 1.838, 17.877], [5.509, 7.061, 18.321], [3.824, 4.424, 19.82], [3.751, 9.681, 19.711], [7.268, 5.762, 23.509], [3.769, 5.763, 23.508], [0.794, 10.079, 15.489], [9.018, 6.912, 23.929], [5.518, 9.717, 23.861], [5.584, 0.463, 19.375], [2.017, 4.47, 23.883], [5.52, 3.095, 22.415], [3.814, 8.15, 18.303], [5.887, 0.496, 16.412], [3.679, 0.765, 14.789], [0.269, 5.762, 23.507], [7.501, 5.784, 18.147], [3.767, 4.503, 21.929], [0.27, 0.506, 23.497], [9.066, 0.604, 20.178], [5.672, 9.671, 13.559], [2.765, 8.532, 15.95], [0.268, 4.504, 21.928], [5.519, 4.471, 23.883], [7.27, 4.505, 21.928], [2.045, 8.608, 20.314], [0.27, 1.981, 22.119], [9.022, 9.715, 23.862], [2.018, 6.912, 23.928], [8.908, 5.774, 20.165], [3.769, 7.226, 22.112], [0.268, 7.226, 22.111], [9.02, 8.342, 22.394], [8.99, 3.313, 20.22], [9.245, 1.782, 16.34], [2.021, 3.095, 22.414], [9.02, 1.655, 23.936], [7.269, 7.226, 22.111], [7.271, 1.98, 22.12], [4.608, 4.067, 14.028], [5.465, 5.742, 19.766], [0.139, 4.663, 19.808], [5.522, 1.655, 23.936], [2.02, 9.718, 23.863], [1.948, 3.534, 20.236], [9.122, 8.492, 20.056], [3.764, 9.751, 21.909], [2.852, 5.714, 18.65], [2.129, 1.948, 16.354], [8.845, 7.091, 18.617], [9.873, 1.608, 13.572], [3.796, 2.863, 18.513], [7.181, 2.862, 18.337], [5.821, 4.671, 15.357], [0.856, 8.879, 18.054], [1.223, 8.163, 14.656], [5.232, 5.934, 16.626], [8.264, 9.73, 15.254], [1.177, 5.699, 13.308], [2.076, 0.677, 19.957], [3.332, 2.773, 14.818], [6.722, 0.109, 14.796], [6.64, 5.965, 11.524], [2.622, 10.44, 16.066], [1.805, 8.918, 11.506], [0.234, 0.72, 18.148], [9.28, 7.946, 16.999], [7.127, 8.238, 18.463], [2.65, 4.483, 11.426], [8.139, 0.114, 17.979], [8.932, 2.773, 14.849], [4.881, 3.004, 16.171]]}, "structure_after_r2SCAN": {"cell_angstrom": [10.5, 10.5, 29.0], "elements": "Si O O O O Si O Si O O O O O O O O Si O O O O Si Si O Si Si Si Si O O O O O O O O O Si O O O Si Si O O O Si O Si Si Si Si O O Si O O O O O O O Si Si O O Si Si O Si O O O O O O O Hf O O O O O O Hf Hf Hf Hf Hf Hf Hf O O Hf Hf Hf Hf Hf Hf Hf Hf Hf Hf O O O O O Hf O O O Hf O O Hf O O O O O O O O O O O O O Hf O O Hf O O O O O Hf O O O O O O O Ta O O O Ta O Mg O O O O Ta Ta O Ta Mg O O O O O Ta O", "tags": "0000011001100101111111111000100010000001101111100111010010010100111111102211121211121211122221211111122122122111212211122212221222112222111221121111111111111111111111111", "positions_angstrom": [[9.438, 1.567, 7.199], [3.667, 6.087, 7.359], [10.252, 8.343, 5.579], [7.912, 2.169, 7.352], [0.241, 3.894, 8.48], [9.424, 8.328, 12.223], [7.496, 3.61, 15.479], [0.986, 3.529, 7.107], [6.335, 0.138, 7.114], [8.223, 4.257, 12.569], [5.559, 0.419, 11.286], [3.45, 8.221, 8.882], [4.907, 9.695, 5.222], [1.416, 2.282, 10.466], [9.073, 8.654, 8.078], [2.62, 2.304, 12.939], [1.544, 5.636, 11.657], [6.345, 3.02, 11.211], [2.074, 7.032, 11.22], [8.604, 9.774, 12.368], [3.274, 9.691, 12.104], [6.128, 7.109, 10.515], [1.037, 4.921, 14.761], [8.578, 7.038, 12.75], [9.896, 4.826, 9.513], [6.342, 1.71, 7.469], [2.511, 9.424, 8.292], [1.383, 8.343, 5.782], [0.347, 8.464, 12.93], [2.467, 2.821, 7.23], [5.47, 8.047, 7.162], [5.261, 2.635, 6.653], [10.183, 4.038, 14.83], [9.355, 0.16, 6.419], [1.267, 4.969, 6.433], [10.402, 2.577, 6.343], [9.43, 6.233, 8.819], [3.481, 10.419, 5.634], [10.253, 1.352, 8.593], [1.787, 10.265, 9.457], [5.303, 6.422, 9.312], [2.72, 5.62, 6.112], [7.546, 5.775, 12.78], [8.533, 4.038, 9.936], [5.923, 1.759, 9.013], [5.32, 8.288, 11.195], [2.649, 2.832, 11.395], [7.583, 8.795, 5.834], [6.082, 9.27, 6.298], [5.449, 1.845, 10.54], [4.842, 9.615, 11.994], [8.951, 7.677, 9.334], [2.229, 6.995, 5.348], [8.583, 1.826, 11.29], [9.071, 9.065, 6.49], [2.196, 9.582, 5.064], [0.085, 0.234, 11.131], [1.453, 8.596, 7.388], [3.56, 4.339, 5.446], [7.437, 7.744, 9.832], [3.37, 10.364, 7.274], [9.816, 8.156, 10.624], [4.518, 7.212, 8.171], [3.714, 2.834, 6.133], [1.143, 6.221, 15.746], [0.181, 5.14, 10.884], [9.377, 0.707, 12.134], [7.922, 3.304, 11.238], [6.695, 5.75, 14.142], [0.726, 0.984, 9.839], [3.932, 2.335, 10.586], [3.457, 1.497, 5.203], [0.293, 9.261, 21.66], [3.798, 1.487, 21.868], [0.237, 2.889, 18.121], [3.369, -0.108, 17.598], [7.359, 1.489, 13.987], [7.296, 0.015, 23.249], [5.589, 2.833, 20.062], [7.292, 9.261, 21.662], [2.273, 3.988, 15.171], [5.48, 8.111, 20.037], [0.23, 5.916, 18.359], [5.544, 6.422, 23.68], [7.242, 4.049, 19.542], [3.796, 0.014, 23.248], [9.101, 1.511, 18.385], [7.358, 9.451, 19.496], [1.978, 6.883, 17.525], [2.045, 7.852, 22.145], [9.045, 2.606, 22.164], [9.043, 3.98, 23.634], [2.046, 1.165, 23.684], [9.707, 9.466, 16.494], [5.545, 7.852, 22.144], [0.46, 9.499, 19.59], [1.929, 1.642, 18.238], [5.506, 1.494, 17.73], [5.544, 6.699, 18.218], [3.829, 3.994, 19.606], [3.767, 9.277, 19.475], [7.294, 5.272, 23.259], [3.794, 5.272, 23.259], [0.848, 9.742, 15.321], [9.044, 6.421, 23.68], [5.543, 9.226, 23.612], [5.607, 0.018, 19.148], [2.042, 3.98, 23.633], [5.546, 2.604, 22.165], [3.828, 7.765, 18.084], [5.967, 0.198, 16.252], [3.751, 0.53, 14.6], [0.294, 5.271, 23.258], [7.469, 5.397, 17.929], [3.793, 4.012, 21.68], [0.296, 0.015, 23.248], [9.086, 0.168, 19.966], [5.655, 9.468, 13.436], [2.871, 8.225, 15.692], [0.294, 4.013, 21.678], [5.544, 3.98, 23.633], [7.295, 4.014, 21.678], [2.058, 8.132, 20.039], [0.295, 1.49, 21.869], [9.048, 9.224, 23.613], [2.043, 6.421, 23.678], [8.922, 5.325, 19.908], [3.795, 6.735, 21.863], [0.294, 6.735, 21.861], [9.045, 7.851, 22.145], [9.039, 2.877, 19.996], [9.246, 1.514, 16.199], [2.047, 2.604, 22.165], [9.046, 1.164, 23.686], [7.294, 6.735, 21.862], [7.297, 1.49, 21.87], [4.628, 3.835, 13.903], [5.477, 5.279, 19.574], [0.191, 4.258, 19.576], [5.548, 1.164, 23.687], [2.046, 9.227, 23.613], [1.964, 3.034, 20.016], [9.138, 8.043, 19.823], [3.79, 9.26, 21.66], [2.747, 5.321, 18.616], [2.156, 1.623, 16.159], [8.86, 6.679, 18.364], [9.897, 1.482, 13.45], [3.791, 2.477, 18.278], [7.239, 2.465, 18.111], [5.803, 4.431, 15.244], [0.807, 8.486, 17.827], [1.349, 7.75, 14.412], [5.108, 5.599, 16.536], [8.312, 9.414, 15.036], [1.195, 5.67, 13.309], [2.111, 0.219, 19.749], [3.37, 2.5, 14.704], [6.789, -0.144, 14.625], [6.547, 5.935, 11.528], [2.684, 10.097, 15.817], [1.69, 8.877, 11.431], [0.272, 0.332, 17.945], [9.273, 7.516, 16.732], [7.165, 7.86, 18.225], [2.603, 4.432, 11.425], [8.216, -0.309, 17.754], [8.938, 2.57, 14.763], [4.929, 2.707, 16.027]]}, "run_times": ["melt and quench of 2 cells with the learned potential PET-MAD, 64 runs (169 atoms): 2,224 to 4,476 s each on 4 vCPUs (AMD EPYC, Intel Xeon).", "r²SCAN relaxation, 128 runs (169 atoms): 119 to 1,225 s each on 16 vCPUs (AMD EPYC, Intel Xeon).", "HSE06 single point, 4 runs (169 atoms): 440 to 830 s each on 16 vCPUs (AMD EPYC, Intel Xeon)."]}